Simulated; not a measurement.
{"formula": "Y2Zn", "space_group": "Pnma", "property": "relaxed structure and formation energy", "method": {"name": "r²SCAN", "program": "dft", "known_error": "On alloys and other crystals with few anions or none in our tests, it missed measured formation enthalpies by 0.05 eV per atom and volumes by 1.5% on average. Its competing phases and elements may have used one too. Put on one zero, their energies agreed within 0.13 meV per atom in nine of ten, but about one magnetic run in fifty ended in another state."}, "notes": ["A learned potential took the relaxation's first steps, and DFT finished it. No distortion of lower symmetry was looked for, except any that an order of spins or orbitals brings, so the crystal may be unstable against one.", "The hull is built from a list of measured and predicted phases of these elements, in the same method. Most of those were relaxed by a learned potential and then loosely by DFT, which in a few left the potential's cell as it was.", "In our tests the cohesive energies of 22 transition metals missed by 0.4 eV per atom on average, and a compound carries its elements' errors in proportion.", "The states at the Fermi level are averaged over about 0.1 eV.", "A label such as Y1 counts that element's sites, in the structure's order.", "The formation energy is relative to hcp Y (ferromagnetic in r²SCAN, unlike the real metal; the moments lower that metal by about 40 meV per Y atom) and hcp Zn."], "structure": {"cell": {"a": 6.851, "b": 5.018, "c": 9.035}, "sites": [["Y", "4c", 0.0149, 0.25, 0.1886], ["Y", "4c", 0.1639, 0.25, 0.5785], ["Zn", "4c", 0.2326, 0.25, 0.9008]], "relaxed_in": "r²SCAN", "before_relaxation": {"source": "a calculated one from the Open Quantum Materials Database", "space_group": "Pnma", "cell": {"a": 6.813, "b": 5.021, "c": 9.076}, "sites": [["Y", "4c", 0.0161, 0.25, 0.1915], ["Y", "4c", 0.1648, 0.25, 0.5764], ["Zn", "4c", 0.2289, 0.25, 0.8997]]}}, "values": {"formation_energy_eV_per_atom": -0.273, "energy_above_hull_meV_per_atom": 0, "cohesive_energy_eV_per_atom": 3.51, "band_gap_eV": 0.0, "states_at_fermi_level_per_eV_per_atom": 0.32, "unenhanced_sommerfeld_coefficient_mJ_per_K2_per_mol_of_atoms": 0.75, "density_g_per_cm3": 5.2, "volume_Å3_per_atom": 25.88, "magnetic_order": "none", "dimensions_of_bonding": 3, "is_polar": false, "nearest_neighbours_Å": {"Y–Zn": 2.95}, "neighbours": {"Y1": "5 Zn (1 at 3.00, 2 at 3.13 and 2 at 3.60 Å) and 8 Y at 3.41 to 3.67 Å", "Y2": "4 Zn (1 at 2.95, 1 at 2.96 and 2 at 3.06 Å) and 8 Y at 3.41 to 3.67 Å", "Zn": "9 Y (7 at 2.95 to 3.13 and 2 at 3.60 Å)"}, "lowest_mixture_of_other_formulas": [{"formula": "YZn", "space_group": "Pm-3m", "share_of_atoms": 0.667, "formation_energy_eV_per_atom": -0.385, "structure_is_from": "the Materials Project"}, {"formula": "Y", "share_of_atoms": 0.333}], "energy_above_that_mixture_meV_per_atom": -16}, "notes_on_the_results": {"notes": ["Learned potentials relaxed some other structures of this formula and put them higher, and DFT didn't calculate them. The nearest are in space groups C2/c, Cmcm and C2/m, and are estimated to lie about 75, 90 and 110 meV per atom higher.", "The relaxed crystal is itself among the listed phases, one from OQMD.", "No lower state came from starting with parallel spins."]}, "run_times": {"relaxation_and_ground_state": ["The learned potential PET-MAD, first guess at the structure, which DFT may not use (12 atoms): 17 s on 4 vCPUs (AMD EPYC).", "r²SCAN single point, 4 runs (12 atoms): from 14 s (108 k-points, light settings) to 40 s (108 k-points, spin-polarised, light settings) on 4 vCPUs (AMD EPYC), summing to 1.7 min.", "r²SCAN single point (12 atoms, 280 k-points): 13 s on 16 vCPUs (AMD EPYC).", "r²SCAN relaxation (12 atoms, 120 k-points, 5 steps): 11 s on 16 vCPUs (AMD EPYC).", "r²SCAN single point with band energies (12 atoms, 144 k-points, bands at 156 k-points): 17 s on 16 vCPUs (AMD EPYC).", "Together these used 19 vCPU-minutes."]}}